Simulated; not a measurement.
{"material": "amorphous SiO₂/largely crystalline HfO₂ with an oxide layer of 50% Ca and 50% Sr", "family": "dipole layers between amorphous silica and largely crystalline hafnia", "design": {"dopant": "Sr", "codopant": "Ca", "share": 50}, "added_cations_1e14_per_cm2": {"Ca": 3.63, "Sr": 3.63}, "method": "Learned potentials made this structure. NEP89 quenched the two films, and PET-MAD relaxed them, and then, with every mass set to 25 u, melted the middle of the stack at 5000 K, held it at 3200 K for 4.5 ps, cooled it to 1400 K in 9 ps and then to 100 K, and relaxed it. r²SCAN at 500 eV (PAW, Γ point, dipole correction) then relaxed it for up to 12 steps, towards 0.12 eV/Å. Atoms tagged 0 stayed where the potentials put them, and those tagged 2 moved as one body. The undoped stacks' and crystalline oxides' values were calculated beforehand in the DFT code, with the same PAW files. A threshold shift is the vacuum step of a blank, which is the same stack with a layer of HfO₂, less this stack's.", "check_against_measurements": "This method missed its check: for six elements, differences between mean shifts were 0.32 V off, where 0.25 was allowed and predicting no change gives 0.44. That supports a large change's direction, and not its size. The other quantities are unchecked. No measured shift was compared for Ca. Measured with Sr alone, in other stacks: the most negative of five caps of unknown dose (Kirsch et al., Applied Physics Letters, 2008), whose shifts were 0.25 to 0.6 V in size (Sivasubramani et al., VLSI Symposium 2007).", "limits": "There is no silicon channel, gate metal or fixed charge, and the layer was put at the interface by hand. The potentials have no explicit long-range electrostatics. PET-MAD's energies favour large dipoles more than r²SCAN's do, so it probably exaggerates differences between layers. The slab's free faces can set its gap. The melt's height is fixed by an assumed volume for each oxide, which the added thickness mostly repeats.", "note": "This is one small glass. Its step scatters from glass to glass by 0.6 to 1.2 V, depending on the layer, so only the mean of many is a prediction. A state's shares are as the DFT code divides it among the atoms, and another division would give other shares.", "zero_of_the_shifts": "The blank only adds HfO₂ to HfO₂, which should shift nothing, yet its vacuum step lies 0.26 ± 0.05 V from that of the stack with no layer, for an unknown cause. So the zero of these shifts is unsure by about that much, and those from the blank were mostly more negative than the measured ones.", "threshold_shift_of_all_cells_V": {"mean": -1.178, "standard_error": 0.075, "cells": 127, "mean_from_the_stack_with_no_layer": -0.917}, "r2SCAN": {"vacuum_step_hafnia_less_silica_eV": -0.441, "slab_gap_eV": 4.047, "highest_filled_state_shares": {"O": 0.95, "Si": 0.0, "Hf": 0.05, "Ca": 0.0, "Sr": 0.0}, "lowest_empty_state_shares": {"O": 0.46, "Si": 0.0, "Hf": 0.54, "Ca": 0.0, "Sr": 0.0}, "threshold_shift_V": -1.35, "largest_force_left_eV_per_angstrom": 0.093, "dopants": {"Ca": {"effective_coordination_number": 4.94, "oxygen_bond_angstrom": 2.334, "share_of_its_oxygens_on_Si": 0.39, "share_of_its_oxygens_on_Hf": 0.78}, "Sr": {"effective_coordination_number": 5.04, "oxygen_bond_angstrom": 2.57, "share_of_its_oxygens_on_Si": 0.48, "share_of_its_oxygens_on_Hf": 0.67}}, "Si_O_Si_bridges": 42, "oxygens_on_one_Si": 12, "O_O_bonds": 0}, "structure_from_the_learned_potentials": {"cell_angstrom": [10.5, 10.5, 29.0], "elements": "O O Si O Si O Si O O O O Si O Si O O Si O O O O O O Si O O O O Si O O O Si Si Si O O Si O O Si O Si O O Si Si O O Si O Si Si O Si Si O O O O O O O O O O O Si O O Si Si Hf O O Hf O Hf Hf O O O O O O Hf O Hf O O O O O Hf Hf O Hf Hf O O Hf Hf O O Hf Hf Hf O O Hf O Hf O O O O O O Hf Hf O O O Hf O Hf O O O O O O O O O O O O Hf O O O Hf Hf O Ca Sr Sr O Ca O Sr O O Sr O Ca Ca O O", "tags": "1110001100010010101011111100111101111010010011000101000010111001101101012222221122122222112122221221112112112121112222121212112111211111211211211111111111111111", "positions_angstrom": [[6.743, 3.067, 10.638], [3.334, 5.795, 9.972], [10.049, 6.48, 16.54], [10.055, 2.446, 9.164], [4.059, 4.326, 6.214], [10.076, 6.903, 8.006], [2.376, 6.742, 10.909], [7.063, 0.887, 11.817], [9.13, 8.247, 6.127], [6.52, 6.773, 7.969], [8.006, 0.011, 6.059], [4.724, 8.42, 11.399], [5.602, 4.932, 6.148], [1.937, 6.441, 5.906], [1.222, 7.361, 9.943], [5.473, 0.71, 6.796], [6.277, 5.974, 12.019], [7.048, 4.171, 8.201], [7.736, 6.603, 12.472], [9.766, 10.467, 7.912], [9.17, 0.33, 10.366], [5.47, 8.285, 9.982], [2.396, 0.766, 10.626], [3.395, 1.524, 9.685], [4.995, 1.202, 10.016], [10.154, 7.546, 12.11], [3.003, 5.303, 5.368], [2.064, 6.485, 7.531], [8.521, 0.277, 11.83], [9.526, 1.106, 12.84], [1.15, 4.436, 9.4], [5.216, 7.173, 12.309], [3.913, 1.186, 6.64], [8.644, 7.771, 11.689], [7.313, 4.33, 9.803], [4.89, 9.778, 12.239], [0.01, 3.357, 11.652], [9.46, 9.825, 6.422], [6.463, 5.563, 10.449], [7.665, 1.368, 8.254], [1.809, 9.397, 6.163], [8.05, 7.838, 10.114], [6.841, 5.403, 7.145], [6.835, 9.361, 8.172], [9.146, 5.892, 15.357], [10.323, 3.746, 10.074], [6.793, 7.977, 9.028], [0.389, 10.054, 5.638], [3.007, 0.001, 5.931], [4.704, 0.42, 13.396], [3.948, 2.685, 5.922], [2.809, 4.484, 9.156], [1.074, 7.456, 8.366], [0.328, 6.162, 5.601], [9.141, 1.09, 8.928], [9.542, 6.713, 6.479], [1.328, 2.204, 13.56], [3.537, 4.511, 7.695], [3.336, 3.172, 9.976], [4.961, 1.881, 12.569], [8.914, 4.586, 10.033], [3.166, 1.264, 8.086], [1.465, 8.93, 7.726], [2.837, 3.545, 18.617], [3.115, 8.176, 11.3], [2.218, 7.992, 5.401], [8.315, 9.271, 12.357], [5.906, 1.807, 11.195], [8.254, 5.712, 6.366], [0.529, 7.555, 15.826], [6.946, 0.243, 7.302], [10.326, 2.589, 13.103], [9.843, 8.794, 23.195], [2.839, 2.296, 21.626], [8.088, 4.7, 23.621], [8.091, 0.886, 22.106], [9.837, 2.298, 21.623], [4.59, 0.886, 22.109], [2.303, 4.312, 16.721], [8.15, 0.767, 19.92], [2.839, 7.544, 21.61], [1.091, 9.938, 23.627], [5.541, 4.919, 16.132], [8.094, 9.942, 23.627], [9.841, 5.017, 21.807], [6.341, 8.795, 23.199], [6.339, 10.271, 21.817], [1.092, 6.132, 22.089], [5.8, 4.788, 12.96], [10.156, 3.258, 18.861], [4.587, 9.942, 23.632], [2.071, 8.659, 18.839], [9.846, 7.544, 21.607], [2.841, 3.55, 23.208], [6.34, 3.553, 23.203], [8.088, 2.256, 23.578], [2.864, 0.018, 19.206], [9.839, 3.551, 23.205], [9.842, 10.271, 21.811], [5.648, 3.399, 18.628], [2.053, 1.4, 15.388], [5.63, 3.04, 16.688], [4.592, 2.254, 23.583], [5.602, 0.142, 14.707], [4.793, 9.615, 16.518], [1.091, 0.885, 22.105], [9.886, 1.294, 19.032], [1.04, 6.022, 19.897], [1.09, 7.496, 23.565], [9.69, 5.187, 19.13], [1.091, 4.694, 23.623], [9.384, 3.418, 16.527], [9.562, 3.475, 14.203], [7.173, 8.897, 18.852], [6.341, 5.018, 21.801], [8.093, 7.502, 23.56], [6.336, 2.297, 21.622], [2.842, 5.015, 21.809], [2.741, 6.813, 19.313], [8.091, 6.135, 22.087], [2.46, 5.133, 14.922], [4.592, 4.699, 23.623], [8.211, 6.102, 20.03], [2.84, 8.793, 23.197], [2.557, 0.452, 17.293], [6.314, 0.048, 19.176], [1.086, 2.251, 23.58], [4.402, 5.717, 19.938], [3.003, 6.134, 17.51], [7.389, 2.874, 15.702], [6.343, 7.548, 21.608], [0.705, 10.434, 15.332], [9.507, 7.045, 17.942], [0.95, 2.825, 16.261], [3.683, 2.718, 15.935], [4.571, 9.446, 18.596], [4.594, 7.501, 23.56], [5.788, 8.032, 16.279], [4.187, 3.515, 19.89], [2.84, 10.269, 21.814], [1.183, 0.854, 19.976], [4.468, 1.154, 19.962], [4.591, 6.134, 22.088], [1.208, 9.198, 16.809], [6.078, 0.763, 17.305], [0.421, 6.115, 13.738], [6.526, 6.461, 18.264], [1.44, 10.043, 12.284], [2.014, 5.893, 12.193], [7.314, 4.881, 14.615], [8.322, 4.652, 17.675], [3.349, 3.926, 12.953], [0.375, 5.139, 17.101], [3.099, 8.748, 15.968], [7.96, 0.377, 15.576], [10.31, 9.952, 18.097], [4.087, 6.678, 15.506], [9.207, 8.543, 19.602], [3.18, 0.448, 13.897], [9.123, 1.595, 17.184]]}, "structure_after_r2SCAN": {"cell_angstrom": [10.5, 10.5, 29.0], "elements": "O O Si O Si O Si O O O O Si O Si O O Si O O O O O O Si O O O O Si O O O Si Si Si O O Si O O Si O Si O O Si Si O O Si O Si Si O Si Si O O O O O O O O O O O Si O O Si Si Hf O O Hf O Hf Hf O O O O O O Hf O Hf O O O O O Hf Hf O Hf Hf O O Hf Hf O O Hf Hf Hf O O Hf O Hf O O O O O O Hf Hf O O O Hf O Hf O O O O O O O O O O O O Hf O O O Hf Hf O Ca Sr Sr O Ca O Sr O O Sr O Ca Ca O O", "tags": "1110001100010010101011111100111101111010010011000101000010111001101101012222221122122222112122221221112112112121112222121212112111211111211211211111111111111111", "positions_angstrom": [[6.921, 3.034, 10.647], [3.357, 5.83, 9.886], [10.116, 6.342, 16.165], [10.055, 2.446, 9.164], [4.059, 4.326, 6.214], [10.076, 6.903, 8.006], [2.396, 6.726, 10.862], [7.069, 0.633, 11.387], [9.13, 8.247, 6.127], [6.52, 6.773, 7.969], [8.006, 0.011, 6.059], [4.715, 8.362, 11.309], [5.602, 4.932, 6.148], [1.937, 6.441, 5.906], [1.23, 7.368, 9.929], [5.473, 0.71, 6.796], [6.257, 5.949, 12.011], [7.048, 4.171, 8.201], [7.696, 6.625, 12.427], [9.766, 10.467, 7.912], [9.346, 0.29, 10.341], [5.416, 8.195, 9.884], [2.473, 0.769, 10.641], [3.405, 1.552, 9.667], [5.028, 1.335, 9.866], [10.155, 7.437, 11.986], [3.003, 5.303, 5.368], [2.064, 6.485, 7.531], [8.549, 0.241, 11.734], [9.326, 1.229, 12.774], [1.142, 4.469, 9.312], [5.174, 7.134, 12.252], [3.913, 1.186, 6.64], [8.646, 7.749, 11.67], [7.352, 4.338, 9.793], [4.989, 9.751, 12.015], [0.03, 3.436, 11.586], [9.46, 9.825, 6.422], [6.454, 5.522, 10.442], [7.665, 1.368, 8.254], [1.809, 9.397, 6.163], [8.03, 7.881, 10.113], [6.841, 5.403, 7.145], [6.835, 9.361, 8.172], [9.045, 6.217, 15.006], [10.33, 3.785, 10.006], [6.793, 7.977, 9.028], [0.389, 10.054, 5.638], [3.007, 0.001, 5.931], [4.787, 0.336, 13.199], [3.948, 2.685, 5.922], [2.798, 4.508, 9.132], [1.074, 7.456, 8.366], [0.328, 6.162, 5.601], [9.141, 1.09, 8.928], [9.542, 6.713, 6.479], [1.27, 2.008, 13.344], [3.537, 4.511, 7.695], [3.285, 3.199, 9.972], [5.153, 1.815, 12.467], [8.947, 4.656, 9.957], [3.166, 1.264, 8.086], [1.465, 8.93, 7.726], [2.954, 3.276, 18.214], [3.105, 8.162, 11.267], [2.218, 7.992, 5.401], [8.454, 9.268, 12.382], [6.007, 1.765, 11.052], [8.254, 5.712, 6.366], [0.764, 7.261, 15.466], [6.946, 0.243, 7.302], [10.313, 2.573, 12.978], [9.928, 8.511, 22.749], [2.925, 2.013, 21.18], [8.174, 4.417, 23.175], [8.177, 0.603, 21.66], [9.923, 2.015, 21.177], [4.676, 0.603, 21.663], [2.313, 4.084, 16.367], [8.24, 0.458, 19.505], [2.925, 7.261, 21.163], [1.176, 9.655, 23.181], [5.512, 4.671, 15.96], [8.18, 9.66, 23.181], [9.927, 4.734, 21.361], [6.427, 8.512, 22.753], [6.425, 9.988, 21.371], [1.178, 5.849, 21.643], [5.782, 4.785, 12.968], [10.086, 3.04, 18.407], [4.673, 9.659, 23.186], [2.137, 8.397, 18.461], [9.932, 7.262, 21.161], [2.927, 3.267, 22.761], [6.426, 3.27, 22.756], [8.174, 1.974, 23.132], [2.953, -0.274, 18.847], [9.925, 3.268, 22.759], [9.928, 9.988, 21.365], [5.76, 3.067, 18.293], [2.102, 1.173, 15.138], [5.656, 2.753, 16.347], [4.678, 1.972, 23.137], [5.681, -0.037, 14.475], [4.876, 9.32, 16.175], [1.177, 0.602, 21.659], [9.96, 1.044, 18.636], [1.143, 5.703, 19.471], [1.176, 7.213, 23.119], [9.758, 5.002, 18.704], [1.177, 4.411, 23.177], [9.387, 3.117, 16.242], [9.678, 3.564, 14.076], [7.306, 8.666, 18.296], [6.426, 4.735, 21.355], [8.179, 7.219, 23.114], [6.422, 2.014, 21.176], [2.928, 4.732, 21.363], [2.817, 6.552, 18.908], [8.177, 5.852, 21.641], [2.509, 4.838, 14.584], [4.678, 4.416, 23.177], [8.265, 5.863, 19.588], [2.926, 8.51, 22.751], [2.684, 0.162, 16.93], [6.391, -0.25, 18.802], [1.172, 1.968, 23.134], [4.484, 5.454, 19.503], [3.004, 5.903, 17.106], [7.429, 2.673, 15.416], [6.428, 7.264, 21.162], [0.828, 10.123, 14.935], [9.805, 6.885, 17.642], [0.973, 2.524, 16.041], [3.707, 2.485, 15.57], [4.659, 9.093, 18.258], [4.68, 7.218, 23.114], [5.882, 7.763, 15.836], [4.28, 3.233, 19.503], [2.926, 9.986, 21.367], [1.274, 0.615, 19.543], [4.551, 0.86, 19.545], [4.677, 5.85, 21.642], [1.334, 8.904, 16.44], [6.109, 0.5, 16.984], [0.348, 5.863, 13.476], [6.507, 6.231, 17.919], [1.394, 9.919, 12.199], [2.059, 5.807, 12.085], [7.353, 4.861, 14.625], [8.383, 4.59, 17.168], [3.334, 3.671, 12.702], [0.35, 4.893, 16.562], [3.21, 8.486, 15.564], [8.057, -0.199, 15.403], [10.408, 9.722, 17.687], [4.135, 6.399, 15.053], [9.29, 8.358, 19.206], [3.249, 0.362, 13.609], [9.13, 1.266, 16.832]]}, "run_times": ["melt and quench of 2 cells with the learned potential PET-MAD, 64 runs (160 atoms): 1,929 to 5,325 s each on 4 vCPUs (AMD EPYC, Intel Xeon).", "r²SCAN relaxation, 127 runs (160 atoms): 106 to 887 s each on 16 vCPUs (AMD EPYC, Intel Xeon).", "HSE06 single point, 4 runs (160 atoms): 398 to 723 s each on 16 vCPUs (AMD EPYC, Intel Xeon)."]}